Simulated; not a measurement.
{"formula": "GaAs", "space_group": "F-43m", "property": "a dopant's or impurity's charge states, levels and formation energy", "of": {"defect": "interstitial B"}, "series": ["Guests between the atoms in GaAs (F-43m)", "B between the atoms in different crystals"], "results": {"r²SCAN": {"method": {"name": "r²SCAN supercell at one k-point, searched from several starting structures in PBEsol, corrected for its size, and set against HSE06's band edges, with the energies of the states that are stable or nearly so from a larger supercell of 128 atoms at four k-points", "program": "VASP 6.6.1 for the supercells and the alignment of the band edges, and our DFT code for the host's permittivities, gap in HSE06 and competing phases, with our own scripts for the search, the relaxations and the size correction", "known_error": "As it's run here, against 10 measured levels of interstitials (all in Si or Ge), this method was 0.08 eV off on average, or 7% of the gap (18% at worst), where guessing mid-gap is 27% off. Any that it didn't find in the gap (2) count as at its edge. That passed our mark. The tests of the method as it's run here weren't blind: the calculation, and our rules for which values count, were refined after results on those cases had been seen, though nothing was fitted to them. Formation energies were checked only for 8 interstitial 3d metals in Si, and were 0.43 eV (16%) from measured ones on average, and mostly too low.", "formation_energies": "They are VASP's, all lowered by 0.01 eV, which is our DFT code's difference from it on single points at a charge of +1, each with its own elements. That is because VASP's PAW files here are lighter."}, "values": {"host_band_gap_in_HSE06_eV": 1.36, "stable_charges": [1, 0, -1], "transition_levels": [{"charges": "+1/0", "above_valence_band_eV": 0.94, "below_conduction_band_eV": 0.41}, {"charges": "0/-1", "above_valence_band_eV": 1.0, "below_conduction_band_eV": 0.36}], "formation_energy_with_fermi_level_at_valence_band_top_eV": {"+3": 3.97, "+2": 3.6, "+1": 3.48, "0": 4.42, "-1": 5.42, "-2": 7.25, "-3": 9.1}, "formation_energy_with_fermi_level_in_mid_gap_eV": 4.15, "growth_for_these_energies": {"favours_the_defect": "most", "chemical_potentials_from_elements_at_0_K_eV": {"B": -0.09}, "in_equilibrium_with": ["elemental Ga", "solid B₆As from the Materials Project"]}, "unpaired_electrons": {"+1": 0, "0": 1, "-1": 0}, "capture_of_a_carrier": {"check_of_the_relaxation_energy": {"method": "r²SCAN in VASP, on its own structures, corrected for each cell's size", "in_the_first_supercell_at_one_k_point_eV": 0.51, "in_128_atoms_with_four_k_points_eV": 0.67}, "charge_before": 0, "captures": "hole", "zero_phonon_line_eV": 0.94, "relaxation_energy_eV": 0.51, "mean_phonon_energy_meV": null, "huang_rhys_factor": null, "classical_barrier_to_nonradiative_capture_eV": null, "emission_peak_if_radiative_eV": 0.44, "emission_width_at_300_K_eV": null}}, "bader_charges": {"method": "Bader's partition of r²SCAN's density in our DFT code, on VASP's structures and spins, in units of e. They are usually much smaller than formal charges.", "by_the_cell's_charge": {"+1": {"guest": 0.01, "nearest_neighbours": [{"element": "Ga", "count": 1, "mean_charge": 0.54, "in_the_perfect_crystal": 0.77}, {"element": "As", "count": 3, "mean_charge": -0.59, "in_the_perfect_crystal": -0.77}]}, "0": {"guest": -0.33, "nearest_neighbours": [{"element": "Ga", "count": 2, "mean_charge": 0.74, "in_the_perfect_crystal": 0.77}, {"element": "As", "count": 1, "mean_charge": -0.53, "in_the_perfect_crystal": -0.77}]}, "−1": {"guest": -0.29, "nearest_neighbours": [{"element": "Ga", "count": 2, "mean_charge": 0.67, "in_the_perfect_crystal": 0.77}, {"element": "As", "count": 2, "mean_charge": -0.65, "in_the_perfect_crystal": -0.77}]}}}, "second_code": {"method": "Our DFT code repeated the stable states in r²SCAN as single points on VASP's structures and spins, with its own PAW files and its own energies of the elements. It then searched each for a lower electronic state, with the spin free and the atoms held. The structures, the band edges, any change in a larger supercell and any hydrogen-like estimate are taken from the first calculation, so those aren't checked.", "levels_above_valence_band": {"(+1/0)": {"VASP_eV": 0.94, "dft_eV": 0.95, "difference_as_percent_of_the_gap": 0.4}, "(0/−1)": {"VASP_eV": 1.0, "dft_eV": 0.99, "difference_as_percent_of_the_gap": -0.8}}, "formation_energy_from_the_elements_in_mid_gap": {"VASP_eV": 4.07, "dft_eV": 4.06, "difference_as_percent": -0.3}, "search_by_charge": {"+1": "It found no state more than 0.05 eV lower.", "0": "It found no state more than 0.05 eV lower.", "−1": "It found no state more than 0.05 eV lower."}}, "g0w0": {"method": "Our DFT code ran G₀W₀ from r²SCAN, without spin–orbit coupling, on the host's own cell, with a k-mesh of 4×4×4, and on the defect's closed shells, with the supercell's 54 sites and one k-point. A closed shell's quasiparticle gives the level with the atoms held, and our own code corrects that for the cell's size, taking its charge as a point. VASP's energy of the relaxation that follows is added where an electron leaves, and subtracted where one arrives. A level that takes several electrons at once is the mean of its steps. These levels weren't converged in the cell's size or checked against measurements, and a d or f level can depend strongly on the functional from which G₀W₀ starts.", "host's_gap_eV": 1.41, "levels": {"(+1/0)": {"r²SCAN's_level_as_percent_of_HSE06's_gap": 70, "G₀W₀'s_level_above_its_valence_band_eV": 1.08, "as_percent_of_its_gap": 77, "steps": [{"from_charge": 1, "to_charge": 0, "G₀W₀'s_level_with_the_atoms_held_eV": 1.75, "r²SCAN's_relaxation_energy_eV": 0.68, "change_in_a_larger_supercell_eV": 0.01}]}, "(0/−1)": {"r²SCAN's_level_as_percent_of_HSE06's_gap": 74, "G₀W₀'s_level_above_its_valence_band_eV": 1.06, "as_percent_of_its_gap": 75, "steps": [{"from_charge": -1, "to_charge": 0, "G₀W₀'s_level_with_the_atoms_held_eV": 0.59, "r²SCAN's_relaxation_energy_eV": 0.34, "change_in_a_larger_supercell_eV": 0.13}]}}}}, "HSE06": {"method": {"name": "HSE06 supercell at one k-point, with the atoms relaxed from where r²SCAN left them after a search in PBEsol, and also from where the other hybrid did, and corrected for its size, with r²SCAN's changes of energy in a larger supercell of 128 atoms at four k-points", "program": "Our DFT code, after the semilocal runs in VASP 6.6.1, with our own scripts for the search, the relaxations and the size correction", "known_error": "As it's run here, against 9 measured levels of interstitials (all in Si or Ge), this method was 0.13 eV off on average, or 12% of the gap (28% at worst), where guessing mid-gap is 26% off. Any that it didn't find in the gap (2) count as at its edge. That missed our pass mark, since it lacked over a fifth of the levels. It gave no value for 1 more. The tests of the method as it's run here weren't blind: the calculation, and our rules for which values count, were refined after results on those cases had been seen, though nothing was fitted to them."}, "values": {"host_band_gap_eV": 1.36, "stable_charges": [1, -1], "further_charges_may_be_stable": true, "transition_levels": [{"charges": "+1/-1", "above_valence_band_eV": 1.08, "below_conduction_band_eV": 0.27}]}, "second_code": {"method": "For a random sample, VASP repeated this study in HSE06 with its own PAW files, from the same structures of r²SCAN's, which it relaxed. It shares the host's gap, the step from the supercell's k-point to the valence-band top, the permittivity and r²SCAN's changes in a larger supercell. It tried only the spins that r²SCAN had, and made no search for a lower state.", "levels_above_valence_band": {"(+1/−1)": {"dft_eV": 1.08, "VASP_eV": 1.1, "difference_as_percent_of_the_gap": 1.5}}, "formation_energy_from_the_elements_in_mid_gap": {"dft_eV": 3.99, "VASP_eV": 3.97, "difference_as_percent": -0.4}}}, "DD-RSH-CAM": {"method": {"name": "DD-RSH-CAM supercell at one k-point, with the atoms relaxed from where r²SCAN left them after a search in PBEsol, and also from where the other hybrid did, and corrected for its size, with r²SCAN's changes of energy in a larger supercell of 128 atoms at four k-points", "program": "Our DFT code, after the semilocal runs in VASP 6.6.1, with our own scripts for the search, the relaxations and the size correction", "known_error": "As it's run here, against 9 measured levels of interstitials (all in Si or Ge), this method was 0.23 eV off on average, or 20% of the gap (54% at worst), and mostly too high, where guessing mid-gap is 26% off. Any that it didn't find in the gap (2) count as at its edge. That missed our pass mark, since it lacked over a fifth of the levels. It gave no value for 1 more. The tests of the method as it's run here weren't blind: the calculation, and our rules for which values count, were refined after results on those cases had been seen, though nothing was fitted to them."}, "values": {"host_band_gap_eV": 1.57, "stable_charges": [1, -1], "transition_levels": [{"charges": "+1/-1", "above_valence_band_eV": 1.13, "below_conduction_band_eV": 0.45}]}, "second_code": {"method": "For a random sample, VASP repeated this study in DD-RSH-CAM with its own PAW files, from the same structures of r²SCAN's, which it relaxed. It shares the host's gap, the step from the supercell's k-point to the valence-band top, the permittivity and r²SCAN's changes in a larger supercell. It tried only the spins that r²SCAN had, and made no search for a lower state."}}}, "agreement": "The functionals r²SCAN, HSE06 and DD-RSH-CAM agree that this defect can turn positive (a donor level) or negative (an acceptor level), but not on its charges: in r²SCAN it is stable at a charge of +1, 0 and −1; in HSE06 and DD-RSH-CAM at +1 and −1. A level counts here however deep it is, and needn't dope the crystal. Further charges may be stable in HSE06. The one level that can be compared is (+1/−1): HSE06 and DD-RSH-CAM put it 79% and 72% of the way up their gaps, and differ by 7% of the gap. These results aren't independent: the hybrids start from r²SCAN's structures and spins, or from each other's, and try no other charge, and r²SCAN takes HSE06's band edges.", "formation_energy_from_the_elements_in_mid_gap": {"about": "The guest comes from its element at 0 K, and any atom that it replaces returns to its own, so no compound limits their chemical potentials. The Fermi level is in the middle of HSE06's gap, and each method has its own lowest charge there. The elements have r²SCAN's structures and magnetic orders in each method, but for weak moments and moves worth under 0.05 eV, and any change that r²SCAN found in a larger supercell is added in each. Unless it's noted otherwise, the r²SCAN and rev-vdW-DF2 values are VASP's, shifted by our DFT code's difference from it on single points in r²SCAN. The HSE06 value comes from the same code and supercells as its levels, with no dispersion forces. The rev-vdW-DF2 value comes from single points in VASP on r²SCAN's structures and spins, at each charge within 0.5 eV of the lowest in r²SCAN. HSE06's and rev-vdW-DF2's formation energies haven't been checked against measurements.", "r²SCAN": {"program": "VASP, shifted towards our DFT code", "charge": 1, "energy_eV": 4.06}, "HSE06": {"program": "our DFT code", "charge": 1, "energy_eV": 3.99, "by_charge_with_fermi_level_at_valence_band_top_eV": {"+1": 3.31, "−1": 5.48}}, "rev-vdW-DF2": {"program": "VASP, shifted towards our DFT code", "charge": 1, "energy_eV": 3.64}, "agreement": {"on_the_sign": "they agree", "spread_eV": 0.42, "spread_as_percent_of_the_mean_size": 11}}, "explaining_quantities": {"about": "These are for the first supercell, and the charges that came out stable, except those whose energy is only an estimate. Each functional relaxes from the last one's structure, and stops once it's predicted to gain under 8 meV more (16 in r²SCAN, after its first step), so distances may be a few hundredths of an Å off its own minimum, or still the last one's. One k-point can split bonds that should be equal, by as much as 6% for a soft centre in a narrow gap, and so a splitting of that size doesn't show a real distortion. A guest's move off its site may be false too. Orbitals are Kohn–Sham ones at the supercell's one k-point, which misses the band edges, and count from that functional's own valence-band top with no correction for the cell's charge, so they aren't transition levels. The nearest atoms needn't all be bonded.", "host_band_edges_on_r²SCAN's_structure_with_the_mean_potentials_aligned": {"r²SCAN": {"valence_band_top_eV": 0.0, "conduction_band_bottom_eV": 0.93}, "HSE06": {"valence_band_top_eV": -0.17, "conduction_band_bottom_eV": 1.19}}, "host_static_permittivity_in_r²SCAN_principal_values": [13.6, 13.6, 13.6], "r²SCAN": {"moments_and_shares": "within VASP's atomic spheres", "by_charge": {"+1": {"nearest_atoms_Å": {"Ga": [1.99], "As": [2.08, 2.14, 2.15]}, "largest_move_of_a_host_atom_Å": 1.54, "the_cell's_moment_μB": 0, "highest_filled_orbital": {"eV": -0.13, "percent_on_the_guest": 1}, "lowest_empty_orbital": {"eV": 1.5, "percent_on_the_guest": 2}}, "0": {"nearest_atoms_Å": {"As": [1.88], "Ga": [2.01, 2.19, 3.1]}, "largest_move_of_a_host_atom_Å": 1.13, "the_cell's_moment_μB": 1, "moment_on_the_guest_μB": 0.12, "highest_filled_orbital": {"eV": 0.54, "percent_on_the_guest": 16}, "lowest_empty_orbital": {"eV": 1.12, "percent_on_the_guest": 14}}, "-1": {"nearest_atoms_Å": {"Ga": [1.98, 2.11], "As": [2.01, 2.09]}, "largest_move_of_a_host_atom_Å": 1.35, "the_cell's_moment_μB": 0, "highest_filled_orbital": {"eV": 0.33, "percent_on_the_guest": 20}, "lowest_empty_orbital": {"eV": 1.75, "percent_on_the_guest": 3}}}}, "HSE06": {"moments_and_shares": "Hirshfeld's and Voronoi's, in our DFT code", "by_charge": {"+1": {"nearest_atoms_Å": {"Ga": [1.94], "As": [2.08, 2.13, 2.15]}, "largest_move_of_a_host_atom_Å": 1.45, "the_cell's_moment_μB": 0, "highest_filled_orbital": {"eV": -0.19, "percent_on_the_guest": 2}, "lowest_empty_orbital": {"eV": 2.01, "percent_on_the_guest": 3}}, "-1": {"nearest_atoms_Å": {"Ga": [1.98, 2.11], "As": [2.02, 2.09]}, "largest_move_of_a_host_atom_Å": 1.35, "the_cell's_moment_μB": 0, "highest_filled_orbital": {"eV": 0.29, "percent_on_the_guest": 22}, "lowest_empty_orbital": {"eV": 2.18, "percent_on_the_guest": 3}}}}, "DD-RSH-CAM": {"moments_and_shares": "Hirshfeld's and Voronoi's, in our DFT code", "by_charge": {"+1": {"nearest_atoms_Å": {"Ga": [1.98], "As": [2.08, 2.14, 2.14]}, "largest_move_of_a_host_atom_Å": 1.54, "the_cell's_moment_μB": 0, "highest_filled_orbital": {"eV": -0.17, "percent_on_the_guest": 2}, "lowest_empty_orbital": {"eV": 1.95, "percent_on_the_guest": 3}}, "-1": {"nearest_atoms_Å": {"Ga": [1.99, 2.11], "As": [2.01, 2.08]}, "largest_move_of_a_host_atom_Å": 1.34, "the_cell's_moment_μB": 0, "highest_filled_orbital": {"eV": 0.36, "percent_on_the_guest": 22}, "lowest_empty_orbital": {"eV": 2.23, "percent_on_the_guest": 3}}}}}, "structure": {"host": {"relaxed_in": "r²SCAN", "relaxed_by": "our DFT code", "cell": {"a": 5.668}, "sites": [["Ga", "4a", 0, 0, 0], ["As", "4c", 0.25, 0.25, 0.25]], "starting_structure": "a measured one from the Crystallography Open Database"}, "defect_in_r²SCAN": {"supercell_vectors_Å": [[-8.502, 0.0, 8.502], [0.0, 8.502, 8.502], [-8.502, 8.502, 0.0]], "the_16_nearest_atoms_from_the_guest_by_charge_Å": {"+1": [["Ga", 1.05, -1.29, -1.09], ["As", -1.12, -1.36, 1.12], ["As", -0.98, 1.13, -1.53], ["As", 1.54, 1.13, 0.99], ["Ga", -2.53, -0.06, 2.54], ["Ga", 0.28, 2.61, 2.46], ["Ga", -2.45, 2.62, -0.27], ["Ga", -2.5, -2.91, -0.31], ["Ga", 0.31, -2.91, 2.5], ["Ga", -2.46, -0.17, -3.1], ["Ga", 3.11, -0.17, 2.46], ["Ga", 3.08, 2.63, -0.35], ["Ga", 0.35, 2.63, -3.08], ["As", 2.52, -2.18, -2.51], ["As", -3.97, 1.31, 1.12], ["As", -1.11, 1.31, 3.97]], "0": [["As", -0.8, -0.36, 1.67], ["Ga", 1.25, 1.37, -0.75], ["Ga", -1.51, -1.39, -0.78], ["Ga", 1.28, -1.5, 2.38], ["As", 2.69, 0.01, -2.09], ["As", -0.19, 2.84, -2.03], ["Ga", -1.79, 1.67, 2.52], ["As", -0.12, -2.86, -2.11], ["As", -3.02, 0.04, -2.05], ["As", 2.62, -2.78, 0.78], ["As", 2.61, 2.81, 0.76], ["Ga", 1.27, -1.41, -3.5], ["Ga", -1.61, 1.45, -3.47], ["As", -2.96, -2.77, 0.74], ["As", -3.04, 2.89, 0.82], ["Ga", 4.07, -1.38, -0.63]], "-1": [["Ga", -1.9, 0.45, -0.35], ["As", 0.68, -0.79, -1.72], ["As", 0.54, 1.81, 0.89], ["Ga", -0.44, -1.42, 1.5], ["Ga", 2.05, -2.35, -0.49], ["Ga", 1.96, 0.6, 2.47], ["As", -2.88, -1.04, 1.27], ["As", 3.34, -0.85, 1.0], ["As", 0.48, -3.61, 0.88], ["Ga", 1.85, 0.65, -3.24], ["As", -2.58, 2.09, -1.89], ["Ga", 1.8, 3.37, -0.48], ["As", 0.41, -0.79, 3.75], ["Ga", -0.92, -2.15, -3.16], ["Ga", -1.0, 3.28, 2.29], ["As", 3.32, 2.04, -1.87]]}}}, "notes": {"on all the methods": ["Charges from +3 to −3 were calculated, in a supercell of 54 atoms whose images lie 12.0 Å apart. There, at one mean-value k-point, away from Γ, VASP relaxed 144 defect structures with PBEsol, and then, with r²SCAN, the best at each charge that the defect held. A relaxation stops, often at its first step in the second functional, once it is predicted to gain under 4 meV more in the first or 8 meV in the second (16 after its first step), and that gain is counted. One that runs out of steps may have up to 50 meV left. The size correction (after Kumagai and Oba) uses a static permittivity of 13.6. Of the structures in PBEsol, 72 began from random places, at charges of +3, +2, +1, 0, −1 and −2, and 14 of these came to no usable end. Where PBEsol left other forms near the best there, the lowest few were relaxed in r²SCAN too. Last, twelve in PBEsol began from the best structure of a nearby charge. That stage, with its finds carried to nearby charges, lowered the first supercell's own state by 0.39 eV at +2 and 0.14 eV at 0. Since the first supercell's size can decide between close structures, one more of them, at a charge of +1, was relaxed in r²SCAN in a larger one too. No clearly lower state came of that.", "Only its likeliest places and some random ones were calculated, so a lower one may have been missed.", "A guest that takes a host atom's site, and leaves that atom between the others, can count as this defect too, but the search often misses such forms. The values aren't compared with those of the two as separate defects, which may cost less.", "Only the nearest neighbours are listed, so longer bonds may be left out.", "Every value leaves out spin–orbit coupling, which in r²SCAN narrows the host's gap by 0.11 eV (11%).", "The host was relaxed with its symmetry kept. On a coarser k-mesh that both codes took, VASP's gap with the supercell's PAW files differs from our DFT code's in HSE06 by −0.016 eV (−1.2%), and in DD-RSH-CAM by −0.075 eV (−4.7%). The conduction-band bottom is set by our DFT code's gap, so depths below it from VASP's cells would change by as much against VASP's own.", "DD-RSH-CAM's share of exact exchange comes from the electronic permittivity in r²SCAN, and wasn't made self-consistent. Fitted to the screening in the random-phase approximation on r²SCAN's bands, its inverse range is 1.20 Å⁻¹.", "The search can still miss a lower structure. In 91 settled defects of a random sample, twelve further random starting structures at each charge that they held lowered the least energy at some Fermi level by over 0.1 eV in 11, in r²SCAN's first supercell. The median of those falls was 0.4 eV (17% of the gap), and the largest 1.9 eV. Counting unstable charges too, 27 of 424 states fell by over 0.1 eV. This record's values include no such further random structures.", "At a charge of +2 and 0, the stage with random starts replaced the search's earlier state, for a gain of under 0.5 eV. That earlier state didn't go on to any larger supercell or hybrid, where it could be the lower. ", "To scale any error here, 0.1 eV is 7.4% of this crystal's gap in HSE06. The tests and other runs of ours that the methods' notes cite mostly used earlier builds of the programs."], "on r²SCAN": ["Aligned by the mean electrostatic potential, HSE06's valence-band top lies 0.17 eV below r²SCAN's, and its conduction-band bottom 0.25 eV above r²SCAN's, whose gap is 0.93 eV with the supercell's settings. Unless it is said below, a deep level stays put while those edges move, so its depth changes by that edge's shift.", "With r²SCAN, VASP also relaxed the states that are stable or nearly so in a larger supercell, of 128 atoms whose images lie 16.0 Å apart, and corrected them likewise. That changed their energies by −0.01 eV at +2, −0.08 eV at +1, −0.07 eV at 0 and +0.05 eV at −1. In that cell they and the perfect crystal were last relaxed with four k-points in place of one, which by itself changed their energies by up to 0.08 eV. The results include those changes, while the structures and the relaxation that follows a capture are the first cell's. Any other charge takes the change of the nearest one that was repeated. Counting from the valence-band top, the first cell alone gave (+1/−1) at 0.90 eV. A still larger cell might move (0/−1) by up to as much again, either way.", "At a charge of +1, it has 1 Ga at 1.99 Å and 3 As at 2.08 to 2.15 Å, and one Ga atom has moved 1.5 Å away from it. At a charge of 0, with one unpaired electron and 47% of the atoms' spin on one As and one B, it has 1 As at 1.88 Å and 2 Ga at 2.01 to 2.19 Å, and one As atom has moved 1.1 Å away from it. At a charge of −1, it has 2 Ga at 1.98 to 2.11 Å and 2 As at 2.01 to 2.09 Å, and one Ga atom has moved 1.3 Å towards it.", "At a charge of +3 it or the atoms near it can rearrange, but the best such structure that was found misses being stable by 0.49 eV where it comes nearest: it has 3 As at 2.04 to 2.11 Å.", "From its element at 0 K, whatever else that would form, it costs 0.09 eV less.", "At a charge of 0 the defect can capture a hole from the valence-band top, which frees 0.94 eV. The atoms then rearrange, by 16.9 amu^½ Å in mass-weighted distance, and give 0.51 eV to phonons, so the emission peaks at 0.44 eV. Of that relaxation, 0.02 eV is the correction for the cell's size, mostly for the ions' polarisation beyond it. The motion and its forces are only those within the cell. An atom moves by 1.5 Å or more, even to the nearest copy of the final structure. Any error in HSE06's gap passes into these energies. So this capture's relaxation may include a step from one well to another, which one pair of parabolas doesn't describe, and no phonon energy, Huang–Rhys factor, barrier or width is given. In our tests of an earlier version of this method in GaN, emission peaks were 0.15 to 0.9 eV too low, or 4 to 26% of its gap.", "The charge 0 is stable by only 0.03 eV, which is within this method's error, so it may not be stable at all.", "The chemical potentials rest on energies at 0 K in r²SCAN, by our DFT code, of the elements, the host and any competing phases, each relaxed within its symmetry and searched for lower magnetic states in small cells. Those phases were picked from lists of known and predicted crystals by earlier calculations and learned potentials' estimates, so one may have been missed. Unmeasured cells that seem to be only the host with a little of the guest weren't counted.", "At a charge of +1 it has in effect taken one Ga's site in the first supercell, so the atom without a site is the host's."], "on HSE06": ["Our DFT code then relaxed the perfect cell and eight of the defect's structures in HSE06, on the same lattice. The perfect cell's atoms hardly moved. The valence-band top is the perfect cell's highest level, moved by HSE06's step from its k-point to the true top, and the gap of 1.4 eV is HSE06's by our DFT code.", "At each structure's end our DFT code searched for a lower electronic state, with the net spin free. The atoms were held in that search, so it can miss a state that is lower only once they have moved. For the states that count it found none more than 0.03 eV lower.", "At a charge of +1 the defect was also relaxed from the structure and spin that it has in DD-RSH-CAM, which gave no clearly lower state that it holds tightly.", "With r²SCAN, VASP also relaxed the states that are stable or nearly so in a larger supercell, of 128 atoms whose images lie 16.0 Å apart, and corrected them likewise. That changed their energies by −0.01 eV at +2, −0.08 eV at +1, −0.07 eV at 0 and +0.05 eV at −1. In that cell they and the perfect crystal were last relaxed with four k-points in place of one, which by itself changed their energies by up to 0.08 eV. HSE06 wasn't run in that cell, and its energies at those charges are given the same changes. A still larger cell might move a level by up to as much again, either way. Any other charge takes the change of the nearest one that was repeated.", "As the Fermi level rises through the gap, the defect's charge goes from +1 to −1. (+1/−1) lies 1.08 eV above the valence-band top and 0.27 eV below the conduction-band bottom. It takes more than one electron at once, but there the charge 0 lies 0.09 eV higher, so near that a negative U isn't shown.", "Counting from the valence-band top, the study from r²SCAN's energies, in the same gap, has (+1/0) at 0.94 eV; (0/−1) at 1.00 eV.", "At a charge of +1, it has 1 Ga at 1.94 Å and 3 As at 2.08 to 2.15 Å, and one Ga atom has moved 1.4 Å away from it. At a charge of −1, it has 2 Ga at 1.98 to 2.11 Å and 2 As at 2.02 to 2.09 Å, and one Ga atom has moved 1.3 Å towards it.", "At a charge of +3 it can rearrange, but the best such structure that was found misses being stable by 0.52 eV where it comes nearest: it has 3 As at 2.03 to 2.11 Å.", "The defect's own relaxation in HSE06 gained 0.01 eV at +3, 0.00 eV at +2, 0.04 eV at +1, 0.03 eV at 0, 0.02 eV at −1, 0.01 eV at −2 and 0.01 eV at −3.", "The following capture's numbers are only for information, and aren't settled, since one of its two states isn't counted as stable. At a charge of −1 the defect can capture a hole from the valence-band top, which frees 0.99 eV. The atoms then rearrange, by 16.9 amu^½ Å in mass-weighted distance, and give 0.35 eV to phonons, so the emission peaks at 0.64 eV. Of that relaxation, 0.03 eV is the correction for the cell's size, mostly for the ions' polarisation beyond it. The motion and its forces are only those within the cell. An atom moves by 1.5 Å or more, even to the nearest copy of the final structure. Any error in HSE06's gap passes into these energies. So this capture's relaxation may include a step from one well to another, which one pair of parabolas doesn't describe, and no phonon energy, Huang–Rhys factor, barrier or width is given. This capture is at the level (0/−1), 0.99 eV above the valence-band top and 0.36 eV below the conduction-band bottom. That isn't among the levels above, since the state at a charge of 0 misses being stable by 0.09 eV where it comes nearest. In that state, with one unpaired electron and 44% of the atoms' spin on one As and one B, it has 1 As at 1.89 Å and 2 Ga at 2.02 to 2.15 Å, and one As atom has moved 1.2 Å away from it."], "on DD-RSH-CAM": ["Our DFT code then relaxed the perfect cell and eight of the defect's structures in DD-RSH-CAM, on the same lattice. The perfect cell's atoms hardly moved. The valence-band top is the perfect cell's highest level, moved by DD-RSH-CAM's step from its k-point to the true top, and the gap of 1.6 eV is DD-RSH-CAM's by our DFT code. DD-RSH-CAM's share of exact exchange falls from 100% at short range to 9% at long range, which is the inverse of the crystal's electronic permittivity, and is half way between at 0.4 Å.", "At each structure's end our DFT code searched for a lower electronic state, with the net spin free. The atoms were held in that search, so it can miss a state that is lower only once they have moved. For the states that count it found none more than 0.03 eV lower.", "At a charge of +1 the defect was also relaxed from the structure and spin that it has in HSE06, which gave no clearly lower state that it holds tightly.", "With r²SCAN, VASP also relaxed the states that are stable or nearly so in a larger supercell, of 128 atoms whose images lie 16.0 Å apart, and corrected them likewise. That changed their energies by −0.01 eV at +2, −0.08 eV at +1, −0.07 eV at 0 and +0.05 eV at −1. In that cell they and the perfect crystal were last relaxed with four k-points in place of one, which by itself changed their energies by up to 0.08 eV. DD-RSH-CAM wasn't run in that cell, and its energies at those charges are given the same changes. A still larger cell might move a level by up to as much again, either way. Any other charge takes the change of the nearest one that was repeated.", "As the Fermi level rises through the gap, the defect's charge goes from +1 to −1. (+1/−1) lies 1.13 eV above the valence-band top and 0.45 eV below the conduction-band bottom. It takes more than one electron at once (negative U), and there the charge 0 lies 0.10 eV higher.", "Counting from the valence-band top, the study from r²SCAN's energies, in HSE06's gap of 1.4 eV, has (+1/0) at 0.94 eV; (0/−1) at 1.00 eV. That puts (+1/0) 0.41 eV and (0/−1) 0.36 eV below HSE06's conduction-band bottom.", "At a charge of +1, it has 1 Ga at 1.98 Å and 3 As at 2.08 to 2.14 Å, and one Ga atom has moved 1.5 Å away from it. At a charge of −1, it has 2 Ga at 1.99 to 2.11 Å and 2 As at 2.01 to 2.08 Å, and one Ga atom has moved 1.3 Å towards it.", "At a charge of +3 it can rearrange, but the best such structure that was found misses being stable by 0.39 eV where it comes nearest: it has 3 As at 2.03 to 2.11 Å.", "The defect's own relaxation in DD-RSH-CAM gained 0.00 eV at +3, 0.01 eV at +2, 0.02 eV at +1, 0.04 eV at 0, 0.03 eV at −1, 0.01 eV at −2 and 0.02 eV at −3.", "The following capture's numbers are only for information, and aren't settled, since one of its two states isn't counted as stable. At a charge of −1 the defect can capture a hole from the valence-band top, which frees 1.02 eV. The atoms then rearrange, by 17.0 amu^½ Å in mass-weighted distance, and give 0.30 eV to phonons, so the emission peaks at 0.73 eV. Of that relaxation, 0.03 eV is the correction for the cell's size, mostly for the ions' polarisation beyond it. The motion and its forces are only those within the cell. An atom moves by 1.5 Å or more, even to the nearest copy of the final structure. Any error in DD-RSH-CAM's gap passes into these energies. So this capture's relaxation may include a step from one well to another, which one pair of parabolas doesn't describe, and no phonon energy, Huang–Rhys factor, barrier or width is given. This capture is at the level (0/−1), 1.02 eV above the valence-band top and 0.55 eV below the conduction-band bottom. That isn't among the levels above, since the state at a charge of 0 misses being stable by 0.10 eV where it comes nearest. In that state, with one unpaired electron and 44% of the atoms' spin on one As and one B, it has 1 As at 1.89 Å and 2 Ga at 2.02 to 2.15 Å, and one As atom has moved 1.2 Å away from it.", "At a charge of +1 it has in effect taken one Ga's site in the first supercell, so the atom without a site is the host's."]}, "run_times": ["HSE06 single point, with a search for lower states, in our DFT code (54 atoms): 153 s on 8 vCPUs (AMD EPYC).", "HSE06 relaxation, with a search for lower states, in our DFT code, 2 runs (54 to 55 atoms): 97 to 1,221 s each on 8 vCPUs (AMD EPYC, Intel Xeon).", "HSE06 band edges of the host in our DFT code (2 atoms): 4 s on 16 vCPUs (AMD EPYC).", "HSE06 relaxation, with a search for lower states, in our DFT code, 8 runs (55 atoms): 11 to 17 s each on one H200.", "DD-RSH-CAM single point, with a search for lower states, in our DFT code (54 atoms): 197 s on 8 vCPUs (AMD EPYC).", "DD-RSH-CAM relaxation, with a search for lower states, in our DFT code, 2 runs (54 to 55 atoms): 93 to 721 s each on 8 vCPUs (AMD EPYC, Intel Xeon).", "DD-RSH-CAM band edges of the host in our DFT code (2 atoms): 6 s on 16 vCPUs (AMD EPYC).", "DD-RSH-CAM relaxation, with a search for lower states, in our DFT code, 8 runs (55 atoms): 18 to 27 s each on one H200.", "HSE06 single point, with a search for lower states, in our DFT code (55 atoms): 12 s on one H200.", "DD-RSH-CAM single point, with a search for lower states, in our DFT code (55 atoms): 22 s on one H200.", "HSE06 single point of a reference in our DFT code (12 atoms): 18 s on 8 vCPUs (AMD EPYC).", "r²SCAN single point, with a search for lower states, in our DFT code, 4 runs (54 to 55 atoms): 32 to 61 s each on 8 vCPUs (AMD EPYC).", "r²SCAN single point of a reference in our DFT code (12 atoms): 3 s on 8 vCPUs (AMD EPYC).", "G₀W₀ of the host in our DFT code (2 atoms): 6 s on 16 vCPUs (AMD EPYC).", "G₀W₀ of a doped supercell in our DFT code, 2 runs (55 atoms): 46 to 48 s each on 16 vCPUs (AMD EPYC)."]}